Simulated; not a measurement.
{"step": "WO(Cp)* → WO* + (Cp)*", "abbreviations": {"Cp": "cyclopentadienyl, C5H5"}, "face": "W(110)", "about": "Part of a network of reactions for the thermal atomic layer deposition of W on itself. The slab was cut from the crystal at rev-vdW-DF2's lattice (a = 3.172 Å), and is 6.7 Å thick, with its lowest 50% of atoms held. In rev-vdW-DF2's tests of this slab with Cl, CO and an adatom, a finer k-mesh than the energies' moved an energy of adsorption by up to 0.04 eV (2.1%), a wider cell (where the site was the same) by 0.010 eV (0.5%), and more held layers by 0.02 eV (0.8%), where the percentages are of those energies' mean size.", "method": "Plane-wave PAW DFT in our DFT code. rev-vdW-DF2 made the structures and vibrations, from starts that learned potentials proposed, and r²SCAN+rVV10, optB88-vdW and RPBE are single points on those structures. optB88-vdW is close kin to rev-vdW-DF2, so their agreement shows little, and RPBE has no dispersion, so it binds large fragments too weakly. A star marks what is adsorbed. Each fragment is alone in its cell on a clean face, where a film that grows is crowded and rough. Energies are electronic, with no zero-point energy unless they say so. The slab is W64, with its lowest 32 atoms held, in a cell of 1.14 nm² by 22.5 Å, with a dipole correction. Its k-mesh is 3×3 for structures and 3×3 for energies, which are extrapolated from a Gaussian smearing of 0.2 eV. Each energy had a search for lower electronic states. rev-vdW-DF2's also tested for a magnet, and the other methods have spin only where it found one. Wavenumbers are with the slab held still, so by the reduced mass the stretch of a bond to one of its atoms is too low, by up to about half where that atom is much the lighter. Reactants and products are each at their lowest found, and apart, from runs that aren't among those timed here. Atoms count as bonded within 1.22 times the sum of their covalent radii plus 0.1 Å, and hollows of different stacking aren't told apart.", "search": "The learned potential PET-MAD began 32 scans, and refined the lowest, which it also tried at 24 other places. Another learned potential climbed from 32 copies of the lowest tops. DFT tried 4 of the lowest paths, and a lower one may exist. Moves between sites and conformers are taken to be faster than the step. One calculator jumped between all these structures, which is the likely cause of any warning on its trajectory's energy.", "known_errors": ["Against 15 barriers of small molecules on Ru, Rh, Ir and NiAl, derived from measurements (three are those of functionals that match molecular beams, one of them RPBE), the mean absolute error was 0.41 eV (46% of the mean size) in rev-vdW-DF2, 0.50 (55%) in r²SCAN+rVV10, 0.35 (39%) in optB88-vdW and 0.16 (18%) in RPBE. On average rev-vdW-DF2 put the 7 from the gas 0.56 eV (77%) too low, the 5 splittings on the surface 0.29 eV (31%) too low and the 3 recombinations 0.28 eV (22%) too high. In rev-vdW-DF2, 29 differences between them of over 0.2 eV (0.87 on average) were 58% off, and 86% had the right sign. So rev-vdW-DF2 missed our pass mark (0.2 eV and 25%, with differences under 50% off and 85% right in sign). RPBE met it. Trends between faces are barely tested. No measured case had a halogen, a precursor or a large ligand, or was on Mo or a silicide.", "In all 26 whole reactions that were checked against tabulated enthalpies (of metal halides, carbonyls and RuO₄), all four methods put the way from the gaseous precursor to the film too far uphill, by a mean 1.6 to 1.9 eV a molecule (47% to 57% of the mean size). Their spread doesn't show this error, and how it's shared among the steps is unknown.", "A random 162 steps were searched again on PET-MAD alone, about three times as hard and from another seed. In rev-vdW-DF2 its top was over 0.1 eV lower (about 14% of a typical barrier) in 24, and that much higher in 11. Only 10 of the lower ones were converged saddles that lead to the products, and those were at most 0.5 eV lower.", "As a test of the program alone, VASP made r²SCAN+rVV10 single points on the same structures for 1099 steps of smaller fragments without spin. Its barriers differed from our DFT code's by a mean 0.004 eV (0.6% of their mean size), and by at most 0.03."], "outcome": "The top is a saddle that was converged on DFT's forces, with a negative curvature along its mode. DFT relaxations from its two sides gave the structures before and after it. Those could stop at 0.05 eV/Å, so either may be a shelf and no true minimum.", "top_above_the_reactants_eV": {"rev-vdW-DF2": 0.9, "r²SCAN+rVV10": 0.91, "optB88-vdW": 1.03, "RPBE": 1.56, "range": "0.66 eV, 60% of their mean size (0.13 eV without RPBE)"}, "reaction_energy_eV": {"rev-vdW-DF2": 0.37, "r²SCAN+rVV10": 0.35, "optB88-vdW": 0.51, "RPBE": 0.76, "range": "0.41 eV, 82% of their mean size (0.16 eV without RPBE)", "signs": "agree"}, "rates": {"about": "By transition-state theory, at kT/h over the highest in free energy of the top and the two sides, with no tunnelling, diffusion or count of equivalent paths. Where two fragments meet, a constant is per site, and is to be multiplied by both coverages. The adsorbate's atoms vibrate harmonically on a rigid slab, with imaginary modes and those under 50 cm⁻¹ raised to that, which understates the entropy of what is loosely bound.", "°C": [200, 300, 400], "forward": {"rev-vdW-DF2_zero_point_change_to_the_top_eV": -0.14, "rev-vdW-DF2_prefactor_over_the_top_at_300_°C_per_s": "7.0e+11", "log10_rate_constant_per_s": {"rev-vdW-DF2": [3.7, 5.2, 6.2], "r²SCAN+rVV10": [3.7, 5.2, 6.2], "optB88-vdW": [2.3, 4.0, 5.2], "RPBE": [-3.3, -0.6, 1.3], "range": [7.0, 5.8, 4.9], "range_without_RPBE": [1.4, 1.2, 1.0]}}, "backward": {"rev-vdW-DF2_zero_point_change_to_the_top_eV": -0.07, "rev-vdW-DF2_prefactor_over_the_top_at_300_°C_per_s": "2.0e+12", "log10_rate_constant_per_s": {"rev-vdW-DF2": [7.4, 8.3, 8.9], "r²SCAN+rVV10": [7.2, 8.1, 8.8], "optB88-vdW": [7.5, 8.4, 9.0], "RPBE": [4.6, 6.0, 6.9], "range": [2.9, 2.4, 2.1], "range_without_RPBE": [0.3, 0.3, 0.2]}}}, "in_rev-vdW-DF2": {"apart": {"WO(Cp)*": "W to 4 W; C to 1 W; O to 1 W", "WO*": "W to 4 W; O to 1 W", "(Cp)*": "C to 1 W; C to 2 W (×4)"}, "along_the_path": {"before": {"eV_against_the_top_on_the_structures_mesh": -0.18, "parting_W1–C2_Å": 2.37, "bonded": "W to 4 W; C to 1 W (×3); C to 2 W; C to 3 W; O to 3 W"}, "top": {"eV_against_the_top_on_the_structures_mesh": 0.0, "parting_W1–C2_Å": 2.71, "bonded": "W to 4 W; C to 2 W (×2); C to 1 W (×2); C to 3 W; O to 2 W"}, "after": {"eV_against_the_top_on_the_structures_mesh": -0.17, "parting_W1–C2_Å": 3.65, "bonded": "W to 4 W; C to 2 W (×3); C to 1 W (×2); O to 2 W"}}, "at_the_top": {"bonds_to_the_slab_Å": {"W1–W(s)": [2.43, 2.47, 3.06, 3.18], "C2–W(s)": [2.31, 2.63], "C4–W(s)": [2.4, 2.57], "C6–W(s)": [2.16], "C8–W(s)": [2.44, 2.56, 2.6], "C10–W(s)": [2.13], "O12–W(s)": [2.08, 2.23]}, "own_bonds_Å": {"W1–H3": 2.13, "C2–H3": 1.15, "C2–C4": 1.5, "C4–C6": 1.47, "C6–C8": 1.49, "C2–C10": 1.5, "C8–C10": 1.5, "W1–O12": 2.0}, "bader_charge_e": -1.96, "bader_charges_e": {"W1": 0.42, "C2": -0.31, "C4": -0.25, "C6": -0.24, "C8": -0.33, "C10": -0.25, "O12": -1.13}, "work_function_eV": {"clean": 5.02, "with_it": 4.16}, "d_band_centre_of_the_bonded_atoms_when_clean_eV": 0.0, "largest_move_of_a_slab_atom_Å": 0.2, "wavenumbers_cm-1": "26i 114 128 143 177 187 209 256 269 380 386 471 589 606 697 709 719 747 802 829 873 875 914 953 994 1074 1093 1163 1199 1214 1257 2418 2842 3059 3066 3080", "structure_Å": "W1 0.00 0.00 1.88; C2 -0.77 2.59 2.17; H3 -0.49 1.78 2.93; C4 0.03 3.86 2.20; H5 1.02 3.89 2.66; C6 -0.88 5.01 2.28; H7 -0.73 5.81 3.01; C8 -2.22 4.44 1.98; H9 -3.11 5.02 2.31; C10 -2.22 2.96 2.23; H11 -2.88 2.51 2.99; O12 0.70 -1.86 1.67; W(s) -1.58 0.09 -0.02; W(s) -0.57 -2.45 0.12; W(s) 1.40 0.23 -0.10; W(s) 0.35 2.65 0.15; W(s) -2.44 2.67 0.14; W(s) -0.58 5.30 0.16; W(s) -3.36 5.29 0.00; W(s) 2.18 -2.46 0.11"}}, "run_times": ["a search for a fragment's poses with the learned potential PET-MAD (76 atoms): 484 s on 16 vCPUs (Intel Xeon).", "a search for a step's saddles with the learned potential PET-MAD (76 atoms): 844 s on 16 vCPUs (AMD EPYC).", "rev-vdW-DF2 search for a saddle and its ends in our DFT code, with the learned potential PET-MAD choosing the steps, 2 runs (76 atoms): 606 to 2,320 s each on 16 vCPUs (AMD EPYC).", "rev-vdW-DF2 relaxation of a slab in our DFT code (64 atoms): 78 s on 16 vCPUs (Intel Xeon).", "rev-vdW-DF2 single point on a slab in our DFT code, with a search for lower electronic states, 3 runs (64 to 76 atoms): 35 to 972 s each on 16 vCPUs (AMD EPYC, Intel Xeon).", "r²SCAN+rVV10 single point on a slab in our DFT code, with a search for lower electronic states, 2 runs (64 to 76 atoms): 196 to 219 s each on 16 vCPUs (Intel Xeon).", "optB88-vdW single point on a slab in our DFT code, with a search for lower electronic states, 2 runs (64 to 76 atoms): 43 to 75 s each on 16 vCPUs (AMD EPYC).", "RPBE single point on a slab in our DFT code, with a search for lower electronic states, 2 runs (64 to 76 atoms): 36 to 37 s each on 16 vCPUs (AMD EPYC).", "searches for saddles and their ends with a learned potential, and not DFT (76 atoms): 13 s on one shared H100.", "rev-vdW-DF2 force constants of an adsorbate by finite differences in our DFT code, 2 runs (76 atoms): 1,020 to 1,106 s each on 16 vCPUs (AMD EPYC)."]}